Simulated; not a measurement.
{"material": "MnNi₃ on ZnO(10-10)", "family": "contacts to zinc oxide and gallium oxide", "design": {"semiconductor": "ZnO", "face": "(10-10)", "contact": "MnNi3"}, "method": "Our DFT code. The contact is strained by up to 7% to fit the semiconductor's face, in up to eight orientations. For each, the learned potential PET-MAD searches where the two crystals end and how their outer atoms lie. Cells are ranked by its interface energy plus its energy for straining 1 nm of the contact. The lowest four, of those within 0.4 J/m² of the lowest, are relaxed in r²SCAN with PAW at 480 eV. Each alternates semiconductor and contact, with no vacuum and two interfaces, which are searched separately. Unless the face is polar, its barrier is the mean of the two. The electrostatic potential in the semiconductor's middle places the bulk's HSE06 band edges against r²SCAN's Fermi level, and the result is the mean over the cells. A cell's k-mesh is shifted to leave out the zone's centre and its other high-symmetry points, so that r²SCAN's narrow gap holds the Fermi level back less. VASP supplied the edges' small steps from the k-mesh to the true extrema, and the valence edge's rise by spin–orbit coupling.", "check_against_measurements": {"summary": "This method failed its comparison with measurements on such contacts. Against published electron barriers of 28 contacts on ZnO and β-Ga₂O₃, it was 0.57 eV off (root mean square), and 0.28 eV too low on average. The difference between two contacts was 0.75 eV off, which is worse than the 0.25 eV of predicting none, as it makes barriers vary with the metal far more than measured ones do. Compounds and interface energies are unchecked. That comparison came before the search was made to favour stoichiometric faces, and a rerun of most of its cases was still worse than predicting none. The calculated gaps of ZnO and β-Ga₂O₃ are only 2.50 and 4.19 eV, against a measured 3.35 (as quoted in Allen's thesis, University of Canterbury, 2008) and 4.88 (as quoted by Mock et al., Physical Review B 96, 245205, 2017), so hole barriers are probably too low. So these values are this method's, and aren't known to be a real contact's.", "properties": {}}, "no_result": "1 of its 1 cells gave no result, as their electrons didn't reach self-consistency, their distances or energies were impossible, or their runs were lost.", "run_times": ["structure search with the learned potential PET-MAD (182 atoms): 1,085 s on 16 vCPUs (AMD EPYC)."]}